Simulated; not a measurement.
{"series": "Ions by the loss of acac from M(acac)3, in the gas", "what_changes": "the central atom, M", "about": "These values are gathered from the members' own records, and the series may have further members that aren't given here. A pair of members is compared in the methods that have both. The methods disagree on it if two put it in opposite orders, each by more than any stated margin, and it's otherwise too close to tell if one is within that margin. Signs are counted likewise. A percentage is null where the mean size is within the margin. Agreement between methods doesn't show that they're right.", "quantities": [{"quantity": "the threshold at 0 K of dissociative attachment, with the electron on what is lost, in eV", "methods_and_checks": ["A threshold is the least energy that an electron has to bring for the parts at rest, with no barrier or resonance calculated, and a negative one means that the step gives out energy. Single points in PySCF, in a triple-zeta basis with diffuse functions (quadruple zeta for CCSD(T)), on ωB97X-D3(BJ) structures, with a shared spin–orbit shift and, unless the value is vertical, zero-point energy. A member may never have been made. Each ion has the lowest form that any start reached. Other isomers weren't searched for, and may lie lower. Thresholds of attachment aren't checked against measurements."], "members": [{"member": "e⁻ + Cr(acac)3 → Cr(acac)2 + acac⁻", "ωB97M-V": 0.54, "PBE0-D3(BJ)": 0.51, "r²SCAN-D4": 0.9, "B2GP-PLYP-D3(BJ)": 0.57}, {"member": "e⁻ + Mo(acac)3 → Mo(acac)2 + acac⁻", "ωB97M-V": 1.37, "PBE0-D3(BJ)": 1.28, "r²SCAN-D4": 1.41, "B2GP-PLYP-D3(BJ)": 1.43}, {"member": "e⁻ + Fe(acac)3 → Fe(acac)2 + acac⁻", "ωB97M-V": -0.64, "PBE0-D3(BJ)": -0.61, "B2GP-PLYP-D3(BJ)": -0.58}, {"member": "e⁻ + Ru(acac)3 → Ru(acac)2 + acac⁻", "ωB97M-V": 0.48, "PBE0-D3(BJ)": 0.43, "r²SCAN-D4": 0.67, "B2GP-PLYP-D3(BJ)": 0.52}, {"member": "e⁻ + Co(acac)3 → Co(acac)2 + acac⁻", "ωB97M-V": -0.9, "PBE0-D3(BJ)": -1.11, "r²SCAN-D4": -0.13, "B2GP-PLYP-D3(BJ)": -1.19}, {"member": "e⁻ + Rh(acac)3 → Rh(acac)2 + acac⁻", "ωB97M-V": 0.13, "PBE0-D3(BJ)": 0.17, "r²SCAN-D4": 0.52, "B2GP-PLYP-D3(BJ)": 0.32}, {"member": "e⁻ + Ir(acac)3 → Ir(acac)2 + acac⁻", "ωB97M-V": 0.62, "PBE0-D3(BJ)": 0.59, "r²SCAN-D4": 0.67, "B2GP-PLYP-D3(BJ)": 0.66}, {"member": "e⁻ + Al(acac)3 → Al(acac)2 + acac⁻", "ωB97M-V": 1.87, "PBE0-D3(BJ)": 1.61, "r²SCAN-D4": 1.56, "B2GP-PLYP-D3(BJ)": 1.9}, {"member": "e⁻ + Ga(acac)3 → Ga(acac)2 + acac⁻", "ωB97M-V": 1.55, "PBE0-D3(BJ)": 1.31, "r²SCAN-D4": 1.32, "B2GP-PLYP-D3(BJ)": 1.63}, {"member": "e⁻ + In(acac)3 → In(acac)2 + acac⁻", "ωB97M-V": 1.15, "PBE0-D3(BJ)": 1.04, "r²SCAN-D4": 1.06, "B2GP-PLYP-D3(BJ)": 1.2}]}, {"quantity": "the threshold at 0 K of dissociative ionisation, in eV", "methods_and_checks": ["A threshold is the least energy that an electron has to bring for the parts at rest, with no barrier or resonance calculated, and a negative one means that the step gives out energy. Single points in PySCF, in a triple-zeta basis with diffuse functions (quadruple zeta for CCSD(T)), on ωB97X-D3(BJ) structures, with a shared spin–orbit shift and, unless the value is vertical, zero-point energy. A member may never have been made. Each ion has the lowest form that any start reached. Other isomers weren't searched for, and may lie lower. The check that follows covers only the members that are marked as within it. On 16 measured thresholds of dissociative ionisation (of halomethanes, three hydrides and three carbonyls), ωB97M-V is off by a mean of 0.25 eV (2.1%), which passes the limit of 3% that was set beforehand, as do its trends."], "members": [{"member": "e⁻ + Cr(acac)3 → Cr(acac)2⁺ + acac + 2 e⁻", "ωB97M-V": 9.84, "PBE0-D3(BJ)": 9.62, "r²SCAN-D4": 9.77, "B2GP-PLYP-D3(BJ)": 9.96}, {"member": "e⁻ + Mo(acac)3 → Mo(acac)2⁺ + acac + 2 e⁻", "ωB97M-V": 10.02, "PBE0-D3(BJ)": 9.83, "r²SCAN-D4": 9.91, "B2GP-PLYP-D3(BJ)": 10.12}, {"member": "e⁻ + Fe(acac)3 → Fe(acac)2⁺ + acac + 2 e⁻", "ωB97M-V": 8.93, "PBE0-D3(BJ)": 8.72, "r²SCAN-D4": 8.82, "B2GP-PLYP-D3(BJ)": 9.06}, {"member": "e⁻ + Ru(acac)3 → Ru(acac)2⁺ + acac + 2 e⁻", "note": "In PBE0-D3(BJ) and r²SCAN-D4, Ru(acac)2⁺ slid away from the electronic state that it started in.", "ωB97M-V": 9.74, "PBE0-D3(BJ)": 9.39, "r²SCAN-D4": 9.52, "B2GP-PLYP-D3(BJ)": 9.75}, {"member": "e⁻ + Co(acac)3 → Co(acac)2⁺ + acac + 2 e⁻", "ωB97M-V": 9.57, "PBE0-D3(BJ)": 8.97, "r²SCAN-D4": 9.45, "B2GP-PLYP-D3(BJ)": 9.46}, {"member": "e⁻ + Rh(acac)3 → Rh(acac)2⁺ + acac + 2 e⁻", "note": "The methods disagree on the spin of Rh(acac)2⁺: the triplet is lower in PBE0-D3(BJ) and r²SCAN-D4, by up to 0.16 eV. The relaxed Rh(acac)2⁺ is taken as the singlet in every method.", "ωB97M-V": 10.37, "PBE0-D3(BJ)": 10.2, "r²SCAN-D4": 10.33, "B2GP-PLYP-D3(BJ)": 10.47}, {"member": "e⁻ + Ir(acac)3 → Ir(acac)2⁺ + acac + 2 e⁻", "note": "In PBE0-D3(BJ) and r²SCAN-D4, Ir(acac)2⁺ slid away from the electronic state that it started in.", "ωB97M-V": 10.19, "PBE0-D3(BJ)": 10.01, "r²SCAN-D4": 9.92, "B2GP-PLYP-D3(BJ)": 10.42}, {"member": "e⁻ + Al(acac)3 → Al(acac)2⁺ + acac + 2 e⁻", "ωB97M-V": 9.06, "PBE0-D3(BJ)": 8.91, "r²SCAN-D4": 9.05, "B2GP-PLYP-D3(BJ)": 9.14}, {"member": "e⁻ + Ga(acac)3 → Ga(acac)2⁺ + acac + 2 e⁻", "ωB97M-V": 8.74, "PBE0-D3(BJ)": 8.57, "r²SCAN-D4": 8.75, "B2GP-PLYP-D3(BJ)": 8.88}], "agreement": {"margin": 0.05, "all methods": {"on_each_member's_sign": {"agree": 9, "disagree": 0}, "on_each_pair's_order": {"agree": 34, "disagree": 0, "too_close_to_tell": 2}}, "PBE0-D3(BJ) against ωB97M-V": {"on_each_member's_sign": {"agree": 9, "disagree": 0}, "on_each_pair's_order": {"agree": 36, "disagree": 0}, "mean_difference": -0.249, "mean_absolute_difference_as_percent_of_the_mean_size": 2.6, "mean_absolute_difference_in_changes_between_members_as_percent_of_their_mean_size": 19.8}, "r²SCAN-D4 against ωB97M-V": {"on_each_member's_sign": {"agree": 9, "disagree": 0}, "on_each_pair's_order": {"agree": 35, "disagree": 0, "too_close_to_tell": 1}, "mean_difference": -0.104, "mean_absolute_difference_as_percent_of_the_mean_size": 1.1, "mean_absolute_difference_in_changes_between_members_as_percent_of_their_mean_size": 15.6}, "B2GP-PLYP-D3(BJ) against ωB97M-V": {"on_each_member's_sign": {"agree": 9, "disagree": 0}, "on_each_pair's_order": {"agree": 35, "disagree": 0, "too_close_to_tell": 1}, "mean_difference": 0.0889, "mean_absolute_difference_as_percent_of_the_mean_size": 1.2, "mean_absolute_difference_in_changes_between_members_as_percent_of_their_mean_size": 15.0}}}, {"quantity": "the threshold at 0 K of dissociative attachment, with the electron on what remains, in eV", "methods_and_checks": ["A threshold is the least energy that an electron has to bring for the parts at rest, with no barrier or resonance calculated, and a negative one means that the step gives out energy. Single points in PySCF, in a triple-zeta basis with diffuse functions (quadruple zeta for CCSD(T)), on ωB97X-D3(BJ) structures, with a shared spin–orbit shift and, unless the value is vertical, zero-point energy. A member may never have been made. Each ion has the lowest form that any start reached. Other isomers weren't searched for, and may lie lower. Thresholds of attachment aren't checked against measurements."], "members": [{"member": "e⁻ + Cr(acac)3 → Cr(acac)2⁻ + acac", "note": "In ωB97M-V, Cr(acac)2⁻ is a mixture of spins (⟨S²⟩ is 4.66, against 3.75 for a pure quartet), and no energy is corrected for that.", "ωB97M-V": 3.16, "PBE0-D3(BJ)": 2.94, "r²SCAN-D4": 3.13, "B2GP-PLYP-D3(BJ)": 3.38}, {"member": "e⁻ + Mo(acac)3 → Mo(acac)2⁻ (rearranged) + acac", "note": "Mo(acac)2⁻ has 1 new Mo–C contact at a bonding distance (2.08 Å). So this value isn't comparable with an intact ion's. The methods disagree on the spin of Mo(acac)2⁻: the doublet is lower in PBE0-D3(BJ) and r²SCAN-D4, by up to 0.15 eV. The relaxed Mo(acac)2⁻ is taken as the quartet in every method. ", "ωB97M-V": 3.55, "PBE0-D3(BJ)": 3.4, "r²SCAN-D4": 3.4, "B2GP-PLYP-D3(BJ)": 3.64}, {"member": "e⁻ + Fe(acac)3 → Fe(acac)2⁻ + acac", "note": "In ωB97M-V, Fe(acac)2⁻ is a mixture of spins (⟨S²⟩ is 4.63, against 3.75 for a pure quartet), and no energy is corrected for that.", "ωB97M-V": 2.0, "PBE0-D3(BJ)": 1.92, "r²SCAN-D4": 2.17, "B2GP-PLYP-D3(BJ)": 2.29}, {"member": "e⁻ + Ru(acac)3 → Ru(acac)2⁻ + acac", "ωB97M-V": 2.22, "PBE0-D3(BJ)": 2.09, "r²SCAN-D4": 2.25, "B2GP-PLYP-D3(BJ)": 2.01}, {"member": "e⁻ + Co(acac)3 → Co(acac)2⁻ + acac", "note": "The methods disagree on the spin of Co(acac)2⁻: the quintet is lower in B2GP-PLYP-D3(BJ), by up to 0.75 eV. The relaxed Co(acac)2⁻ is taken as the triplet in every method. The methods disagree on the spin of Co(acac)2⁻: the singlet is lower in B2GP-PLYP-D3(BJ), by up to 1.13 eV. The relaxed Co(acac)2⁻ is taken as the triplet in every method. Its own record has more doubts.", "ωB97M-V": 1.75, "PBE0-D3(BJ)": 1.46, "r²SCAN-D4": 2.13}, {"member": "e⁻ + Rh(acac)3 → Rh(acac)2⁻ + acac", "ωB97M-V": 1.41, "PBE0-D3(BJ)": 1.44, "r²SCAN-D4": 1.69, "B2GP-PLYP-D3(BJ)": 1.45}, {"member": "e⁻ + Ir(acac)3 → Ir(acac)2⁻ + acac", "ωB97M-V": 2.36, "PBE0-D3(BJ)": 2.22, "r²SCAN-D4": 2.26, "B2GP-PLYP-D3(BJ)": 2.17}, {"member": "e⁻ + Al(acac)3 → Al(acac)2⁻ + acac", "note": "The triplet of Al(acac)2⁻ lies too close to its singlet to be sure of its spin. In ωB97M-V, Al(acac)2⁻ is a mixture of spins (⟨S²⟩ is 1.05, against 0.00 for a pure singlet), and no energy is corrected for that.", "ωB97M-V": 3.48, "PBE0-D3(BJ)": 3.17, "r²SCAN-D4": 3.21, "B2GP-PLYP-D3(BJ)": 3.67}, {"member": "e⁻ + Ga(acac)3 → Ga(acac)2⁻ (rearranged) + acac", "note": "Ga(acac)2⁻ has 1 stretched or broken Ga–O bond (6.27 Å). So this value isn't comparable with an intact ion's.", "ωB97M-V": 2.3, "PBE0-D3(BJ)": 2.32, "r²SCAN-D4": 2.45, "B2GP-PLYP-D3(BJ)": 2.66}]}]}